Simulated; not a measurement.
{"material": "Hf₂Cu on diamond(001)", "family": "contacts to diamond", "design": {"semiconductor": "diamond", "face": "(001)", "contact": "Hf2Cu", "termination": null}, "name": "Hf₂Cu on diamond(001)", "semiconductor": "diamond", "semiconductor_face": "(001)", "contact": "Hf2Cu", "contact_structure": "relaxed from COD 1524980", "contact_space_group": "I4/mmm", "spin": "none, so any magnetic order is left out", "terminating_element": null, "segregated_element": null, "method": "Periodic cells of alternating semiconductor and contact, each with two interfaces and its own orientation of the contact, which takes the strain. The learned potential PET-MAD chose each cell's endings and arrangement. Our DFT code then relaxed all but the semiconductor's middle in r²SCAN (PAW, 480 eV). A barrier joins r²SCAN's Fermi level to the bulk's HSE06 band edges through the electrostatic potential in that middle, with spin–orbit coupling in the valence edge. It and the interface energy are means of the cell's two interfaces. The interface energy is against the bulk semiconductor and the strained contact, whose strain energy is the learned potential's, at the chemical potentials given, and against the pure element for any added atoms. A relaxation has settled once its forces are under 0.12 eV/Å and the next step promises under 0.03 eV, or once they are under 0.35 eV/Å and two steps have gained under 0.03 eV.", "check_against_measurements": {"summary": "This method failed its comparison with measurements on such contacts. Against published hole barriers of 38 contacts on bare or terminated diamond, it was 0.62 eV off (root mean square), and 0.31 eV too high on average. The difference between two contacts or terminations was 0.66 eV off, which ties with the 0.67 eV of predicting none. Compounds and interface energies are unchecked. That comparison came before terminated faces were made to keep their order, and a rerun of most of those cases was no better. The calculated gap is 5.30 eV, against a measured 5.47 (as quoted by Baumann and Nemanich, Journal of Applied Physics 83, 2072, 1998). So these values are this method's, and aren't known to be a real contact's.", "properties": {}}, "notes": ["with one cell, the barrier is that of the arrangement found, and another search could give a different one", "every interface is clean and at 0 K; the search lets the outer 3 to 4 Å of each crystal mix, which for a reactive metal can take up most or all of the contact, as that may be only 11 Å thick", "the search is short and can miss the lowest arrangement, and the barriers have no image lowering or band bending", "the k-mesh is shifted to leave out the zone's centre, so states at a band's very edge aren't sampled; a negative barrier means that the Fermi level lies in the band, and its size is rough", "VASP supplied the band edges' small steps from the k-mesh to the true extrema, and the spin–orbit shift"], "electron_barrier_eV": 3.99, "hole_barrier_eV": 1.31, "hse06_band_gap_eV": 5.3, "interface_energy_J_per_m2": 2.48, "values_are": "means over the cells", "cells_without_a_result": 0, "barrier_standard_error_eV": 0.14, "barrier_standard_error_is": "from the 0.14 eV by which such a contact's cells usually scatter", "chemical_potentials_against_the_elements_eV": {"C": 0.0, "Hf": -0.12, "Cu": -0.23}, "cells": [{"contact_face": "(001)", "contact_strains_percent": [0.8, 0.8], "area_angstrom2": 50.7, "formula": "C148Cu10Hf30", "electron_barrier_eV": 3.99, "hole_barrier_eV": 1.31, "interface_energy_J_per_m2": 2.48, "k_mesh": [4, 4, 1], "largest_force_eV_per_angstrom": 0.279, "relaxation_settled": true, "thickest_mixed_layer_angstrom": 0.0, "contact_atoms": 40, "contact_atoms_over_3.6_angstrom_from_the_semiconductors": 26, "structure_from_the_learned_potential": {"lattice_angstrom": [[5.035, 5.035, 0.0], [-5.035, 5.035, 0.0], [-0.752, 1.507, 31.823]], "species": ["Hf", "Hf", "Hf", "Hf", "Hf", "Hf", "Hf", "Hf", "Hf", "Hf", "C", "C", "C", "C", "C", "C", "C", "C", "C", "C", "C", "C", "C", "C", "C", "C", "C", "C", "C", "C", "C", "C", "C", "C", "C", "C", "C", "C", "C", "C", "C", "C", "C", "C", "C", "C", "C", "C", "C", "C", "C", "C", "C", "C", "C", "C", "C", "C", "C", "C", "C", "C", "C", "C", "C", "C", "C", "C", "C", "C", "C", "C", "C", "C", "C", "C", "C", "C", "C", "C", "C", "C", "C", "C", "C", "C", "C", "C", "C", "C", "C", "C", "C", "C", "C", "C", "C", "C", "C", "C", "C", "C", "C", "C", "C", "C", "C", "C", "C", "C", "C", "C", "C", "C", "C", "C", "C", "C", "C", "C", "C", "C", "C", "C", "C", "C", "C", "C", "C", "C", "C", "C", "C", "C", "C", "C", "C", "C", "C", "C", "C", "C", "C", "C", "C", "C", "C", "C", "C", "C", "C", "C", "C", "C", "C", "C", "C", "C", "Hf", "Hf", "Hf", "Hf", "Hf", "Hf", "Hf", "Hf", "Hf", "Hf", "Cu", "Cu", "Cu", "Cu", "Cu", "Hf", "Hf", "Hf", "Hf", "Hf", "Hf", "Hf", "Hf", "Hf", "Hf", "Cu", "Cu", "Cu", "Cu", "Cu"], "cartesian_positions_angstrom": [[1.263, 3.772, -12.045], [0.265, 0.738, -11.969], [2.25, 6.818, -11.97], [-1.74, 4.715, -11.857], [-0.769, 7.867, -11.855], [0.26, 5.977, -9.788], [-2.766, 6.6, -9.784], [-0.475, 2.766, -9.772], [2.998, 4.783, -9.774], [1.261, 8.808, -9.705], [-0.964, 7.915, -9.482], [-1.546, 4.667, -9.482], [-1.31, 5.064, -8.074], [-1.206, 7.528, -8.073], [-3.765, 5.398, -7.967], [1.253, 7.196, -7.961], [1.218, 2.131, -7.961], [1.3, 5.429, -7.954], [-1.285, 2.052, -7.89], [3.81, 5.512, -7.889], [-0.008, 5.076, -7.186], [-2.51, 7.511, -7.192], [-2.518, 5.084, -7.137], [0.003, 7.502, -7.139], [2.509, 7.457, -7.113], [0.019, 0.101, -7.118], [-0.005, 2.423, -7.11], [2.528, 5.126, -7.113], [2.508, 3.792, -6.309], [-0.0, 3.758, -6.301], [-2.531, 3.759, -6.28], [0.007, 8.833, -6.29], [-2.472, 6.3, -6.198], [-0.046, 6.292, -6.194], [0.02, 1.256, -6.12], [2.503, 6.29, -6.118], [1.256, 3.777, -5.382], [3.778, 3.776, -5.384], [-1.268, 3.773, -5.38], [1.254, 8.814, -5.376], [-1.26, 6.298, -5.31], [-3.754, 6.298, -5.313], [1.234, 6.287, -5.306], [-1.254, 1.261, -5.279], [-1.255, 5.028, -4.452], [-1.261, 7.566, -4.446], [1.247, 5.023, -4.446], [1.24, 7.564, -4.45], [1.273, 2.52, -4.451], [-3.767, 5.031, -4.451], [3.775, 5.028, -4.443], [-1.252, 2.525, -4.439], [0.0, 0.0, -3.561], [0.0, 2.518, -3.561], [-2.518, 2.518, -3.561], [-2.518, 5.036, -3.561], [2.518, 2.518, -3.561], [2.518, 5.036, -3.561], [0.0, 5.036, -3.561], [0.0, 7.553, -3.561], [0.0, 1.259, -2.67], [0.0, 3.777, -2.67], [-2.518, 3.777, -2.67], [-2.518, 6.294, -2.67], [2.518, 3.777, -2.67], [2.518, 6.294, -2.67], [0.0, 6.294, -2.67], [0.0, 8.812, -2.67], [-3.777, 3.777, -1.78], [1.259, 1.259, -1.78], [-1.259, 1.259, -1.78], [-1.259, 3.777, -1.78], [-1.259, 6.294, -1.78], [3.777, 3.777, -1.78], [1.259, 3.777, -1.78], [1.259, 6.294, -1.78], [-3.777, 5.036, -0.89], [1.259, 2.518, -0.89], [-1.259, 2.518, -0.89], [-1.259, 5.036, -0.89], [-1.259, 7.553, -0.89], [3.777, 5.036, -0.89], [1.259, 5.036, -0.89], [1.259, 7.553, -0.89], [-2.518, 2.518, 0.0], [-2.518, 5.036, 0.0], [0.0, 0.0, 0.0], [0.0, 2.518, 0.0], [0.0, 5.036, 0.0], [0.0, 7.553, 0.0], [2.518, 2.518, 0.0], [2.518, 5.036, 0.0], [-2.518, 3.777, 0.89], [-2.518, 6.294, 0.89], [0.0, 1.259, 0.89], [0.0, 3.777, 0.89], [0.0, 6.294, 0.89], [0.0, 8.812, 0.89], [2.518, 3.777, 0.89], [2.518, 6.294, 0.89], [-1.259, 1.259, 1.78], [-1.259, 3.777, 1.78], [-3.777, 3.777, 1.78], [1.259, 1.259, 1.78], [1.259, 3.777, 1.78], [1.259, 6.294, 1.78], [-1.259, 6.294, 1.78], [3.777, 3.777, 1.78], [-1.259, 2.518, 2.67], [-1.259, 5.036, 2.67], [-3.777, 5.036, 2.67], [1.259, 2.518, 2.67], [1.259, 5.036, 2.67], [1.259, 7.553, 2.67], [-1.259, 7.553, 2.67], [3.777, 5.036, 2.67], [0.0, 0.0, 3.561], [0.0, 2.518, 3.561], [-2.518, 2.518, 3.561], [-2.518, 5.036, 3.561], [2.518, 2.518, 3.561], [2.518, 5.036, 3.561], [0.0, 5.036, 3.561], [0.0, 7.553, 3.561], [0.004, 3.778, 4.412], [2.531, 3.789, 4.411], [-2.533, 3.773, 4.412], [-0.003, 8.815, 4.427], [2.516, 6.287, 4.505], [-2.523, 6.289, 4.48], [-0.012, 6.284, 4.498], [0.007, 1.264, 4.495], [-1.271, 3.78, 5.24], [1.275, 3.781, 5.24], [1.211, 8.805, 5.313], [-1.224, 8.821, 5.316], [-1.272, 6.269, 5.404], [1.261, 6.28, 5.414], [-1.257, 1.27, 5.42], [1.276, 1.275, 5.406], [1.252, 4.949, 6.221], [-1.248, 2.615, 6.221], [1.28, 2.623, 6.224], [-1.278, 4.928, 6.229], [-3.771, 4.986, 6.246], [-1.269, 7.6, 6.252], [1.247, 7.588, 6.29], [3.781, 4.999, 6.301], [-0.027, 4.575, 7.0], [0.032, 3.0, 6.988], [2.478, 4.647, 7.072], [-2.527, 4.664, 7.078], [2.526, 2.882, 7.082], [-2.485, 2.893, 7.067], [-4.982, 5.016, 7.177], [-0.05, 7.579, 7.178], [0.297, 0.364, 8.59], [-0.294, 7.188, 8.588], [-2.516, 6.29, 8.814], [-0.767, 2.271, 8.882], [0.772, 5.289, 8.892], [3.527, 4.089, 8.9], [1.514, 8.494, 8.902], [-4.547, 5.353, 10.966], [-0.484, 7.237, 10.972], [-1.523, 4.301, 11.08], [1.532, 3.25, 11.084], [2.52, 6.293, 11.16], [1.386, 8.392, 12.655], [0.451, 5.286, 12.727], [-0.451, 2.261, 12.738], [3.666, 4.21, 12.668], [-2.518, 6.283, 12.768], [2.521, 6.296, 14.425], [1.538, 3.297, 14.41], [-4.535, 5.286, 14.434], [-0.487, 7.289, 14.42], [-1.528, 4.251, 14.426], [1.495, 8.281, 16.529], [0.51, 5.278, 16.517], [-0.476, 2.287, 16.511], [3.524, 4.285, 16.518], [-2.505, 6.288, 16.498], [-4.52, 5.302, 18.168], [-0.634, 7.362, 18.259], [-1.559, 4.288, 18.189], [2.576, 6.288, 18.198], [1.646, 3.184, 18.266]]}, "structure_relaxed_in_r2scan": {"lattice_angstrom": [[5.035, 5.035, 0.0], [-5.035, 5.035, 0.0], [-0.757, 1.502, 31.963]], "species": ["Hf", "Hf", "Hf", "Hf", "Hf", "Hf", "Hf", "Hf", "Hf", "Hf", "C", "C", "C", "C", "C", "C", "C", "C", "C", "C", "C", "C", "C", "C", "C", "C", "C", "C", "C", "C", "C", "C", "C", "C", "C", "C", "C", "C", "C", "C", "C", "C", "C", "C", "C", "C", "C", "C", "C", "C", "C", "C", "C", "C", "C", "C", "C", "C", "C", "C", "C", "C", "C", "C", "C", "C", "C", "C", "C", "C", "C", "C", "C", "C", "C", "C", "C", "C", "C", "C", "C", "C", "C", "C", "C", "C", "C", "C", "C", "C", "C", "C", "C", "C", "C", "C", "C", "C", "C", "C", "C", "C", "C", "C", "C", "C", "C", "C", "C", "C", "C", "C", "C", "C", "C", "C", "C", "C", "C", "C", "C", "C", "C", "C", "C", "C", "C", "C", "C", "C", "C", "C", "C", "C", "C", "C", "C", "C", "C", "C", "C", "C", "C", "C", "C", "C", "C", "C", "C", "C", "C", "C", "C", "C", "C", "C", "C", "C", "Hf", "Hf", "Hf", "Hf", "Hf", "Hf", "Hf", "Hf", "Hf", "Hf", "Cu", "Cu", "Cu", "Cu", "Cu", "Hf", "Hf", "Hf", "Hf", "Hf", "Hf", "Hf", "Hf", "Hf", "Hf", "Cu", "Cu", "Cu", "Cu", "Cu"], "cartesian_positions_angstrom": [[1.262, 3.774, -12.054], [0.226, 0.737, -11.988], [2.282, 6.822, -11.99], [-1.791, 4.724, -11.83], [-0.729, 7.866, -11.829], [0.314, 5.956, -9.849], [-2.835, 6.632, -9.849], [-0.499, 2.78, -9.784], [3.016, 4.774, -9.784], [1.258, 8.812, -9.691], [-0.985, 7.868, -9.481], [-1.536, 4.72, -9.483], [-1.311, 5.114, -8.066], [-1.209, 7.472, -8.065], [-3.776, 5.445, -7.967], [1.256, 7.144, -7.968], [1.223, 2.099, -7.953], [1.294, 5.454, -7.952], [-1.283, 2.053, -7.888], [3.798, 5.502, -7.888], [-0.01, 5.074, -7.192], [-2.511, 7.517, -7.19], [-2.519, 5.098, -7.15], [-0.001, 7.492, -7.148], [2.503, 7.458, -7.119], [0.01, 0.093, -7.119], [-0.007, 2.419, -7.096], [2.523, 5.134, -7.095], [2.509, 3.792, -6.308], [-0.004, 3.761, -6.311], [-2.527, 3.766, -6.303], [0.015, 8.824, -6.299], [-2.478, 6.304, -6.202], [-0.038, 6.285, -6.201], [0.012, 1.253, -6.123], [2.503, 6.3, -6.122], [1.251, 3.778, -5.39], [3.777, 3.775, -5.394], [-1.262, 3.776, -5.385], [1.263, 8.815, -5.377], [-1.258, 6.296, -5.317], [-3.755, 6.299, -5.312], [1.237, 6.293, -5.309], [-1.26, 1.256, -5.282], [-1.261, 5.029, -4.456], [-1.257, 7.562, -4.457], [1.251, 5.028, -4.455], [1.249, 7.561, -4.451], [1.268, 2.527, -4.455], [-3.766, 5.033, -4.451], [3.775, 5.023, -4.447], [-1.258, 2.524, -4.445], [0.0, 0.0, -3.561], [0.0, 2.518, -3.561], [-2.518, 2.518, -3.561], [-2.518, 5.036, -3.561], [2.518, 2.518, -3.561], [2.518, 5.036, -3.561], [0.0, 5.036, -3.561], [0.0, 7.553, -3.561], [0.0, 1.259, -2.67], [0.0, 3.777, -2.67], [-2.518, 3.777, -2.67], [-2.518, 6.294, -2.67], [2.518, 3.777, -2.67], [2.518, 6.294, -2.67], [0.0, 6.294, -2.67], [0.0, 8.812, -2.67], [-3.777, 3.777, -1.78], [1.259, 1.259, -1.78], [-1.259, 1.259, -1.78], [-1.259, 3.777, -1.78], [-1.259, 6.294, -1.78], [3.777, 3.777, -1.78], [1.259, 3.777, -1.78], [1.259, 6.294, -1.78], [-3.777, 5.036, -0.89], [1.259, 2.518, -0.89], [-1.259, 2.518, -0.89], [-1.259, 5.036, -0.89], [-1.259, 7.553, -0.89], [3.777, 5.036, -0.89], [1.259, 5.036, -0.89], [1.259, 7.553, -0.89], [-2.518, 2.518, 0.0], [-2.518, 5.036, 0.0], [0.0, 0.0, 0.0], [0.0, 2.518, 0.0], [0.0, 5.036, 0.0], [0.0, 7.553, 0.0], [2.518, 2.518, 0.0], [2.518, 5.036, 0.0], [-2.518, 3.777, 0.89], [-2.518, 6.294, 0.89], [0.0, 1.259, 0.89], [0.0, 3.777, 0.89], [0.0, 6.294, 0.89], [0.0, 8.812, 0.89], [2.518, 3.777, 0.89], [2.518, 6.294, 0.89], [-1.259, 1.259, 1.78], [-1.259, 3.777, 1.78], [-3.777, 3.777, 1.78], [1.259, 1.259, 1.78], [1.259, 3.777, 1.78], [1.259, 6.294, 1.78], [-1.259, 6.294, 1.78], [3.777, 3.777, 1.78], [-1.259, 2.518, 2.67], [-1.259, 5.036, 2.67], [-3.777, 5.036, 2.67], [1.259, 2.518, 2.67], [1.259, 5.036, 2.67], [1.259, 7.553, 2.67], [-1.259, 7.553, 2.67], [3.777, 5.036, 2.67], [0.0, 0.0, 3.561], [0.0, 2.518, 3.561], [-2.518, 2.518, 3.561], [-2.518, 5.036, 3.561], [2.518, 2.518, 3.561], [2.518, 5.036, 3.561], [0.0, 5.036, 3.561], [0.0, 7.553, 3.561], [-0.001, 3.776, 4.391], [2.534, 3.78, 4.42], [-2.534, 3.772, 4.421], [-0.003, 8.812, 4.431], [2.517, 6.294, 4.496], [-2.517, 6.295, 4.484], [-0.002, 6.292, 4.499], [-0.001, 1.261, 4.498], [-1.27, 3.779, 5.234], [1.27, 3.774, 5.234], [1.224, 8.804, 5.31], [-1.227, 8.82, 5.312], [-1.273, 6.282, 5.41], [1.262, 6.283, 5.421], [-1.265, 1.272, 5.419], [1.271, 1.271, 5.407], [1.253, 4.938, 6.209], [-1.254, 2.615, 6.208], [1.273, 2.614, 6.231], [-1.274, 4.938, 6.232], [-3.778, 4.976, 6.259], [-1.26, 7.613, 6.259], [1.252, 7.593, 6.304], [3.781, 4.998, 6.303], [-0.024, 4.573, 7.002], [0.023, 2.984, 7.0], [2.481, 4.613, 7.065], [-2.523, 4.627, 7.079], [2.521, 2.925, 7.081], [-2.482, 2.938, 7.066], [-4.986, 4.953, 7.176], [-0.052, 7.634, 7.176], [0.275, 0.314, 8.592], [-0.274, 7.238, 8.592], [-2.517, 6.293, 8.802], [-0.761, 2.255, 8.895], [0.761, 5.297, 8.897], [3.462, 4.114, 8.961], [1.575, 8.474, 8.962], [-4.504, 5.348, 10.939], [-0.531, 7.238, 10.939], [-1.485, 4.298, 11.098], [1.495, 3.249, 11.101], [2.514, 6.296, 11.165], [1.378, 8.369, 12.652], [0.455, 5.329, 12.765], [-0.461, 2.206, 12.766], [3.67, 4.242, 12.654], [-2.529, 6.271, 12.802], [2.518, 6.288, 14.495], [1.52, 3.284, 14.481], [-4.542, 5.274, 14.501], [-0.493, 7.305, 14.471], [-1.526, 4.265, 14.498], [1.5, 8.289, 16.589], [0.501, 5.285, 16.575], [-0.49, 2.272, 16.572], [3.513, 4.268, 16.599], [-2.51, 6.299, 16.569], [-4.522, 5.302, 18.267], [-0.649, 7.328, 18.412], [-1.556, 4.332, 18.301], [2.563, 6.242, 18.304], [1.64, 3.205, 18.414]]}}], "notes_on_the_results": {"notes": ["the chemical potentials given are in the middle of the range that the two crystals allow; the search could add or remove atoms at those, as if from a reservoir, and the interface energy includes what that gained; had the two crystals been their only source, with pure elements left over, the same cells would give about 2.7 J/m², or less if those elements reacted in turn"]}, "run_times": ["structure search with the learned potential PET-MAD (188 atoms): 1,330 s on 16 vCPUs (AMD EPYC).", "r²SCAN relaxation in our DFT code (188 atoms): 1,132 s on 16 vCPUs (Intel Xeon).", "r²SCAN single point in our DFT code (188 atoms): 906 s on 16 vCPUs (AMD EPYC)."]}